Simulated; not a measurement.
{"formula": "Ca3NiCu2Al6", "space_group": "R-3m", "property": "orbital make-up of the electronic states", "method": {"name": "r²SCAN, with Löwdin's projections of the states", "program": "our DFT code", "known_error": "In our tests on 61 crystals, our DFT code and VASP agreed within 0.05 eV on a centre and 1 point on a share nine times in ten, but another choice of orbitals often changes a share by 10 to 60% of itself, and typically moves a centre by 0.1 eV, or by 0.3 for an early metal's d and 0.7 for a metal's p."}, "notes": ["Our DFT code projects the states on free atoms' orbitals, made orthogonal by Löwdin's method, and our own script averages over energy, so counts and shares are approximate.", "A shell's centre is the mean energy of the middle 80% of its filled states, over all its element's atoms, and its marks are the means around their 10% and 90% points. Its count includes its share of the bonds, so a formally empty shell has one too.", "Energies are from the Fermi level, and states are counted down to −12 eV, or −17 for Al 3p. A shell may have gaps between its marks, so its centre is a mean and needn't be a level. Weight in a distant band can pull a mark far out, and the centre too.", "Densities of states are of both spins, and are converged to about 5%, except beside narrow peaks and in dips. Those at the Fermi level are averaged over about 0.1 eV, so beside a steep edge they take in its tail.", "The rest of the states lies in shells that aren't named, such as most elements' outer s, or in no orbital, as between the atoms. Most metals' empty p shells aren't projected on, so their neighbours' counts and shares take in part of that weight.", "The empty d shell of Ca is projected on for the shares, and not for the counts.", "The d shell of Ca is wide enough to take in part of the neighbours' states, so its weight at the Fermi level can be too high."], "values": {"filled_shells": {"Ni 3d": {"electrons_per_atom": 8.9, "centre_eV": -1.77, "lower_mark_eV": -2.6, "upper_mark_eV": -1.0}, "Cu 3d": {"electrons_per_atom": 9.7, "centre_eV": -3.54, "lower_mark_eV": -4.3, "upper_mark_eV": -2.7}, "Al 3p": {"electrons_per_atom": 2.7, "centre_eV": -2.87, "lower_mark_eV": -6.7, "upper_mark_eV": -0.5}}, "states_at_the_fermi_level_per_eV_per_atom": 0.33, "mean_states_per_eV_per_atom_in_ranges_from_the_fermi_level": {"−1.5 to 0 eV": 0.54, "−0.3 to 0 eV": 0.38, "0 to 0.3 eV": 0.32, "0 to 1.5 eV": 0.38}, "shares_at_the_fermi_level_percent": {"Al 3p": 49, "Ca 3d": 24, "Ni 3d": 10, "Cu 3d": 4, "the rest": 13}, "states_at_the_fermi_level_per_eV_per_atom_of_its_element": {"Ca 3d": 0.31, "Ni 3d": 0.38, "Cu 3d": 0.083, "Al 3p": 0.33}}, "structure": {"cell": {"a": 5.482, "c": 25.078}, "sites": [["Ca", "3a", 0, 0, 0], ["Ca", "6c", 0, 0, 0.1443], ["Ni", "3b", 0, 0, 0.5], ["Cu", "6c", 0, 0, 0.3339], ["Al", "18h", 0.1649, 0.8351, 0.4138]], "relaxed_in": "r²SCAN", "starting_structure": "a calculated one from the Open Quantum Materials Database"}, "ground_state": {"method": "r²SCAN", "program": "our DFT code", "energy_above_hull_meV_per_atom": 46, "magnetic_order": "none"}, "notes_on_the_results": {"notes": ["Within 1.5 eV of the Fermi level the density of states, per eV and atom and averaged over about 0.1 eV, is highest (0.86) at −1.30 eV. Within 1.5 eV of the Fermi level it is lowest (0.29) at the upper end of that range."]}, "run_times": {"this_property": ["Our DFT code, r²SCAN single point with density of states, 2 runs (12 atoms, 8×8×8 k-mesh, 14×14×14 k-mesh for the density of states): 29 to 33 s each on 16 vCPUs (AMD EPYC).", "Of these, the runs added for the analysis of the shells (methods run: r²SCAN) used 7.7 vCPU-minutes.", "Of these, the runs added for the analysis of the Fermi level (methods run: r²SCAN) used 8.8 vCPU-minutes.", "A calculation may also rest on runs that weren't added for it."]}}